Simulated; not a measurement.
{"series": "Loss of X from Mo(O)X3 as a radical, in the gas", "what_changes": "the ligand X", "about": "These values are gathered from the members' own records, and the series may have further members that aren't given here. A pair of members is compared in the methods that have both. The methods disagree on it if two put it in opposite orders, each by more than any stated margin, and it's otherwise too close to tell if one is within that margin. Signs are counted likewise. A percentage is null where the mean size is within the margin. Agreement between methods doesn't show that they're right.", "quantities": [{"quantity": "the reaction's enthalpy at 298 K, in kJ/mol", "methods_and_checks": ["Single points, in Gaussian bases, on PBE0-D3(BJ) structures, with shared vibrational and spin–orbit terms. CCSD(T) is in a triple-zeta basis, with MP2's correction to quadruple zeta. A member may never have been made. The check that follows covers only the members that are marked as within it. On 30 measured transition metals' bond enthalpies (nearly all to F, Cl or methyl, and none of them to Zr or Hf), ωB97M-V is off by a mean of 18 kJ/mol (4.8%), and passes the marks that were set beforehand."], "members": [{"member": "MoOF3 (X = F)", "note": "It's within the check.", "ωB97M-V": 447.8, "PBE0-D3(BJ)": 442.9, "r²SCAN-D4": 471.1, "ωB97M(2)": 451.4, "CCSD(T)": 440.4}, {"member": "MoOCl3 (X = Cl)", "note": "It's within the check.", "ωB97M-V": 314.5, "PBE0-D3(BJ)": 325.8, "r²SCAN-D4": 348.4, "ωB97M(2)": 325.2, "CCSD(T)": 312.8}, {"member": "MoOBr3 (X = Br)", "note": "It's within the check.", "ωB97M-V": 244.7, "PBE0-D3(BJ)": 268.6, "r²SCAN-D4": 291.4, "ωB97M(2)": 271.5, "CCSD(T)": 261.5}], "agreement": {"margin": 4.0, "all methods": {"on_each_member's_sign": {"agree": 3, "disagree": 0}, "on_each_pair's_order": {"agree": 3, "disagree": 0}}, "PBE0-D3(BJ) against ωB97M-V": {"on_each_member's_sign": {"agree": 3, "disagree": 0}, "on_each_pair's_order": {"agree": 3, "disagree": 0}, "mean_difference": 10.1, "mean_absolute_difference_as_percent_of_the_mean_size": 4.0, "mean_absolute_difference_in_changes_between_members_as_percent_of_their_mean_size": 14.2}, "r²SCAN-D4 against ωB97M-V": {"on_each_member's_sign": {"agree": 3, "disagree": 0}, "on_each_pair's_order": {"agree": 3, "disagree": 0}, "mean_difference": 34.6, "mean_absolute_difference_as_percent_of_the_mean_size": 10.3, "mean_absolute_difference_in_changes_between_members_as_percent_of_their_mean_size": 11.5}, "ωB97M(2) against ωB97M-V": {"on_each_member's_sign": {"agree": 3, "disagree": 0}, "on_each_pair's_order": {"agree": 3, "disagree": 0}, "mean_difference": 13.7, "mean_absolute_difference_as_percent_of_the_mean_size": 4.1, "mean_absolute_difference_in_changes_between_members_as_percent_of_their_mean_size": 11.4}, "CCSD(T) against ωB97M-V": {"on_each_member's_sign": {"agree": 3, "disagree": 0}, "on_each_pair's_order": {"agree": 3, "disagree": 0}, "mean_difference": 2.57, "mean_absolute_difference_as_percent_of_the_mean_size": 2.6, "mean_absolute_difference_in_changes_between_members_as_percent_of_their_mean_size": 11.9}}}, {"quantity": "the length of the bond that breaks, in Å", "methods_and_checks": ["Relaxed in PBE0-D3(BJ), in the DFT code. On 33 measured gas-phase bond lengths, PBE0-D3(BJ) is off by a mean of 0.009 Å (0.5%), and passes the marks that were set beforehand."], "members": [{"member": "MoOF3 (X = F)", "PBE0-D3(BJ)": 1.852}, {"member": "MoOCl3 (X = Cl)", "PBE0-D3(BJ)": 2.248}, {"member": "MoOBr3 (X = Br)", "PBE0-D3(BJ)": 2.392}]}]}